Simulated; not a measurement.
{"formula": "NiTi2O2(PO4)2", "space_group": "P2_1/c", "property": "effective masses", "method": {"name": "r²SCAN+U without spin–orbit coupling or phonons, as the bare bands' conductivity masses, averaged over each edge's carriers at 300 K", "program": "The DFT code and BoltzTraP2 26.3.1"}, "notes": ["A carrier's mass is the harmonic mean over directions.", "The distance to the next band is the least at one k-point, among the states within 0.1 eV of the edge.", "A density-of-states mass is that of one band with both spins which would hold as many carriers.", "The moments are held in their order, which a real crystal may have lost at 300 K. Another order, even of nearly the same energy, can halve or double a heavy mass.", "Values are capped at 50 mₑ. A heavier mass is only rough, and the interpolation's noise can make it far too light.", "These masses can depend strongly on the U, and with the same U two codes differed by a quarter in one of our tests. Real carriers in such a crystal may hop as small polarons, which are left out.", "Coordinates of k are in the reciprocal axes of the conventional cell.", "The remaining notes are on the crystal's structure and ground state.", "A crystal with this formula and space group has been made, but this one began from another, predicted structure, and needn't have the same arrangement of atoms.", "In our tests on oxides of divalent Mn or Ni, the gap in r²SCAN with a U was mostly too narrow, by up to 1.8 eV.", "r²SCAN+U can choose the wrong magnetic order, or give one to a crystal that really has none."], "caution": "Some of these results are doubtful; see the notes after them.", "values": {"electron_mass_mₑ": 18, "electron_masses_by_direction_mₑ": {"along b": 12, "at 2° from the normal to the ab plane": 15, "at 2° from a": "over 50"}, "electron_density_of_states_mass_mₑ": 15, "effective_density_of_conduction_states_at_300_K_per_cm3": 1.5e+21, "conduction_bottom_at": "near k = (0.29, 0, 0.09)", "distance_to_the_next_conduction_band_of_its_spin_eV": 0.0, "distance_to_the_conduction_bottom_of_the_other_spin_eV": 0.02, "hole_mass_mₑ": 4.8, "hole_masses_by_direction_mₑ": {"at 18° from the normal to the bc plane": 3.0, "at 18° from c": 6.3, "along b": 8.3}, "hole_density_of_states_mass_mₑ": 2.5, "effective_density_of_valence_states_at_300_K_per_cm3": 1e+20, "valence_top_at": "Γ", "distance_to_the_next_valence_band_of_its_spin_eV": 0.0, "distance_to_the_valence_top_of_the_other_spin_eV": 0.25}, "structure": {"cell": {"a": 6.464, "b": 7.334, "c": 7.293, "beta": 90.91}, "sites": [["Ni", "2a", 0, 0, 0], ["Ti", "4e", 0.2612, 0.2234, 0.3421], ["P", "4e", 0.2458, 0.6258, 0.1289], ["O", "4e", 0.0616, 0.743, 0.6263], ["O", "4e", 0.2239, 0.0016, 0.7965], ["O", "4e", 0.2249, 0.1623, 0.1119], ["O", "4e", 0.2474, 0.5119, 0.9528], ["O", "4e", 0.4446, 0.7374, 0.1434]], "relaxed_in": "r²SCAN+U (U = 2.4 eV on Ni and 1.4 eV on Ti)", "starting_structure": "a calculated one from the Alexandria database"}, "ground_state": {"method": "r²SCAN+U", "program": "dft", "energy_above_hull_meV_per_atom": 0, "magnetic_order": "ferromagnetic", "kind_of_order_is_decided_in_this_method": false}, "notes_on_the_results": {"notes": ["The conduction band comes within 0.02 eV of its bottom at Γ too.", "Electrons, whose edge lies at a point near k = (0.29, 0, 0.09): 12.1 mₑ along b, 15.4 at 2° from the normal to the ab plane and 58 at 2° from a, with a harmonic mean of 18.2. Their band comes within 0.02 eV of that edge at Γ, where the gap counts as direct. Their density-of-states mass, that of one band with both spins which would hold as many carriers as all their valleys do, is 15.1 mₑ. At the edge's own wavevector, the next band of its spin lies 0.19 eV higher. Among the states within 0.1 eV of the edge, that vertical distance falls to zero. The other spin's edge lies about 0.02 eV higher.", "The remaining notes are on the crystal's structure and ground state.", "The magnetic order is undecided, since the lowest states are too close to rank with confidence.", "The gap depends on the order: in r²SCAN+U and on the same k-points, another state, with opposed spins and no net moment, has a gap that is 0.08 eV wider."], "on_the_method": {"known_error": "We have no test on magnets or on bands as narrow as its electrons' and holes', whose masses depend strongly on the functional and the U, and whose real carriers often hop as small polarons."}}, "run_times": {"this_property": ["r²SCAN+U single point with band energies, 7 runs (30 atoms, 108 k-points, spin-polarised): from 24 s (bands at 26 k-points) to 98 s (bands at 320 k-points) on 16 vCPUs (AMD EPYC), summing to 6.3 min.", "BoltzTraP2, band interpolation and Boltzmann transport (30 atoms, 26 bands, 586 irreducible k-points): 28 s on 4 vCPUs (Intel Xeon).", "Together these used 1.7 vCPU-hours."]}}